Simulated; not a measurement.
{"formula": "Rb4CaU3O12", "space_group": "Im-3m", "property": "electric field gradients and quadrupole couplings", "method": {"name": "r²SCAN", "program": "dft", "known_error": "In our tests on 74 crystals, 83 quadrupole couplings of various elements lay typically 10% from the measured ones, and within 25% four times in five, though small ones can be far off."}, "notes": ["The gradients are for atoms at rest. Vzz is the tensor's principal value of largest size. A coupling is the size of eQVzz/h, for the isotope's tabulated quadrupole moment Q (Stone, IAEA, INDC(NDS)-0833, 2021). A site's number counts its element's sites in the structure's order. The gradients are calculated with harder PAW data than usual, which can change the gradients at elements other than U by about a tenth.", "Spin–orbit coupling is left out, which can move the gradients at and beside U. In our tests it moved some heavy elements' by next to nothing, and Bi's in Bi₂Se₃ by over half.", "The remaining notes are on the crystal's structure and ground state.", "Where empty 5f levels set the gap, that in r²SCAN can be far narrower than a hybrid functional's, and we haven't tested it against measurement.", "With spin–orbit coupling a gap in r²SCAN is usually too narrow, so it needn't be nearer the real one than the gap without."], "values": {"sites": {"Rb": {"Vzz_1e21_V_per_m2": 1.62, "asymmetry": 0.0, "isotope": "87Rb", "quadrupole_coupling_size_MHz": 5.24, "highest_NQR_line_MHz": 2.62}, "Ca": {"Vzz_1e21_V_per_m2": 0.0}, "U": {"Vzz_1e21_V_per_m2": 31.0, "asymmetry": 0.0, "Vzz_axis": "along ⟨100⟩ (towards a neighbouring O)"}, "O1": {"Vzz_1e21_V_per_m2": 2.52, "asymmetry": 0.0, "isotope": "17O", "quadrupole_coupling_size_MHz": 1.56, "highest_NQR_line_MHz": 0.468}, "O2": {"Vzz_1e21_V_per_m2": 1.87, "asymmetry": 0.0, "isotope": "17O", "quadrupole_coupling_size_MHz": 1.16, "highest_NQR_line_MHz": 0.347}}}, "structure": {"cell": {"a": 8.678}, "sites": [["Rb", "8c", 0.25, 0.25, 0.25], ["Ca", "2a", 0, 0, 0], ["U", "6b", 0, 0.5, 0.5], ["O", "12d", 0.25, 0, 0.5], ["O", "12e", 0.2753, 0, 0]], "relaxed_in": "r²SCAN", "starting_structure": "a calculated one from the Alexandria database"}, "ground_state": {"method": "r²SCAN", "program": "dft", "energy_above_hull_meV_per_atom": 0, "magnetic_order": "none"}, "notes_on_the_results": {"notes": ["Among the atoms of U, Vzz lies along 3 different directions."]}, "run_times": {"this_property": ["r²SCAN single point with electric field gradients (20 atoms, 5×5×5 k-mesh, 800 eV cutoff): 72 s on 4 vCPUs (Intel Xeon)."]}}